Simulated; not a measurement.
{"formula": "LaV3O9", "space_group": "P2_1/m", "property": "a calculation that gave no result", "of": {"calculation": "a core-hole calculation", "settings": {"element": "V", "functional": "hse06"}}, "method": {"name": "a core-hole calculation in HSE06, for the crystal as relaxed in r²SCAN", "program": "dft"}, "notes": ["The remaining notes are on the crystal's structure and ground state.", "In our tests on thirteen oxides of pentavalent V, the gap in r²SCAN was from 13% narrower than the measured one to 30% wider, and more often wider."], "structure": {"cell": {"a": 4.974, "b": 9.489, "c": 7.44, "beta": 100.25}, "sites": [["La", "2e", 0.0784, 0.25, 0.0009], ["V", "2e", 0.7358, 0.25, 0.3487], ["V", "4f", 0.4441, 0.5725, 0.3011], ["O", "2e", 0.0654, 0.25, 0.3532], ["O", "2e", 0.6141, 0.25, 0.125], ["O", "2e", 0.7165, 0.25, 0.723], ["O", "4f", 0.2227, 0.0089, 0.1442], ["O", "4f", 0.2817, 0.1096, 0.7815], ["O", "4f", 0.3883, 0.5926, 0.5598]], "relaxed_in": "r²SCAN", "starting_structure": "a calculated one from the Materials Project"}, "ground_state": {"method": "r²SCAN", "program": "dft", "energy_above_hull_meV_per_atom": 14, "magnetic_order": "none"}, "notes_on_the_results": {"notes": ["The DFT code gave no binding energy, since with the hole the supercell's moments or occupations changed by more than it allows for a hole."]}, "run_times": {"this_calculation": ["HSE06 single point (26 atoms, 12 k-points): 15 s on 16 vCPUs (AMD EPYC).", "r²SCAN DFPT permittivity and Born charges with their ground state (26 atoms, 63 k-points, 63-point k-mesh for the density and further k-points of its own for the field's response): 25 s on 16 vCPUs (AMD EPYC).", "pydefect, image-charge correction: 1 s on 4 vCPUs (AMD EPYC).", "HSE06 ΔSCF core-level binding energy from a ground state and a spin-polarised core-hole run (78 atoms, 4 k-points): 46 min on 32 vCPUs (AMD EPYC).", "HSE06 ΔSCF core-level binding energy from a ground state and a spin-polarised core-hole run, with its final state rejected (78 atoms, 4 k-points): 53 min on 32 vCPUs (AMD EPYC).", "Together these used 53 vCPU-hours."]}}